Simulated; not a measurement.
{"material": "amorphous SiO₂/largely crystalline HfO₂ with an oxide layer of Pb", "family": "dipole layers between amorphous silica and largely crystalline hafnia", "design": {"dopant": "Pb", "codopant": null, "share": 50}, "added_cations_1e14_per_cm2": {"Pb": 7.26}, "method": "Learned potentials made this structure. NEP89 quenched the two films, and PET-MAD relaxed them, and then, with every mass set to 25 u, melted the middle of the stack at 5000 K, held it at 3200 K for 4.5 ps, cooled it to 1400 K in 9 ps and then to 100 K, and relaxed it. r²SCAN at 500 eV (PAW, Γ point, dipole correction) then relaxed it for up to 12 steps, towards 0.12 eV/Å. Atoms tagged 0 stayed where the potentials put them, and those tagged 2 moved as one body. The undoped stacks' and crystalline oxides' values were calculated beforehand in the DFT code, with the same PAW files. A threshold shift is the vacuum step of a blank, which is the same stack with a layer of HfO₂, less this stack's.", "check_against_measurements": "This method missed its check: for six elements, differences between mean shifts were 0.32 V off, where 0.25 was allowed and predicting no change gives 0.44. That supports a large change's direction, and not its size. The other quantities are unchecked. No measured shift was compared for Pb.", "limits": "There is no silicon channel, gate metal or fixed charge, and the layer was put at the interface by hand. The potentials have no explicit long-range electrostatics. PET-MAD's energies favour large dipoles more than r²SCAN's do, so it probably exaggerates differences between layers. The slab's free faces can set its gap. The melt's height is fixed by an assumed volume for each oxide, which the added thickness mostly repeats.", "note": "This is one small glass. Its step scatters from glass to glass by 0.6 to 1.2 V, depending on the layer, so only the mean of many is a prediction. A state's shares are as the DFT code divides it among the atoms, and another division would give other shares.", "zero_of_the_shifts": "The blank only adds HfO₂ to HfO₂, which should shift nothing, yet its vacuum step lies 0.26 ± 0.05 V from that of the stack with no layer, for an unknown cause. So the zero of these shifts is unsure by about that much, and those from the blank were mostly more negative than the measured ones.", "threshold_shift_of_all_cells_V": {"mean": -0.876, "standard_error": 0.071, "cells": 128, "mean_from_the_stack_with_no_layer": -0.611}, "r2SCAN": {"vacuum_step_hafnia_less_silica_eV": -1.149, "slab_gap_eV": 3.661, "highest_filled_state_shares": {"O": 0.73, "Si": 0.0, "Hf": 0.04, "Pb": 0.23}, "lowest_empty_state_shares": {"O": 0.44, "Si": 0.01, "Hf": 0.07, "Pb": 0.48}, "threshold_shift_V": -0.709, "largest_force_left_eV_per_angstrom": 0.11, "dopants": {"Pb": {"effective_coordination_number": 3.24, "oxygen_bond_angstrom": 2.333, "share_of_its_oxygens_on_Si": 0.19, "share_of_its_oxygens_on_Hf": 0.81}}, "Si_O_Si_bridges": 46, "oxygens_on_one_Si": 4, "O_O_bonds": 0}, "structure_from_the_learned_potentials": {"cell_angstrom": [10.5, 10.5, 30.0], "elements": "O O Si O Si O O O O O Si Si O O O O O O O Si O O Si O O O O O Si O O O O Si O Si O Si O O Si O O O Si O O O Si O Si Si Si Si Si O O O O O O O O O Si Si Si Si O Si O Si Hf O O O Hf Hf O O O O O O Hf Hf O O O O O O O O O O O O O O O Hf Hf O O Hf Hf O O Hf Hf O O O Hf O O Hf Hf Hf O Hf O O O O O Hf O O Hf Hf O Hf O O O O Hf Hf O O Hf Hf Pb O O Pb O O O O O Pb Pb Pb Pb O Pb Pb", "tags": "0001001101111000001110110011010100000101011001001011111111001111100000001122122121212221211112212222221121111222212211221121211222112111121211121111111111111111", "positions_angstrom": [[3.497, 2.172, 6.352], [4.709, 10.22, 8.679], [0.591, 2.062, 8.714], [7.432, 2.552, 9.485], [2.102, 1.363, 6.362], [1.678, 7.81, 5.254], [0.636, 1.962, 10.344], [2.948, 3.703, 11.531], [9.574, 1.588, 8.37], [8.538, 0.375, 10.555], [6.877, 4.016, 9.812], [8.207, 6.152, 11.465], [5.546, 3.946, 10.779], [1.025, 2.388, 5.696], [9.637, 4.157, 6.445], [4.038, 8.484, 5.906], [7.383, 0.137, 8.321], [5.687, 0.768, 6.512], [4.819, 7.752, 10.947], [4.19, 4.698, 11.238], [9.248, 5.96, 12.678], [10.448, 8.305, 8.987], [4.621, 1.006, 9.648], [8.026, 4.723, 10.691], [1.365, 6.654, 7.634], [8.922, 6.267, 8.065], [0.123, 5.884, 10.093], [2.359, 7.907, 9.921], [2.509, 8.99, 6.012], [5.448, 0.001, 13.478], [2.26, 10.498, 5.487], [3.274, 1.276, 10.491], [4.19, 7.248, 8.283], [8.236, 1.189, 9.189], [9.948, 6.637, 5.719], [6.011, 10.142, 7.653], [7.526, 5.428, 6.025], [3.799, 7.184, 9.815], [5.747, 3.474, 6.427], [5.478, 8.012, 13.545], [4.978, 2.168, 6.966], [8.476, 7.341, 10.413], [9.853, 0.892, 12.634], [4.911, 2.234, 8.609], [9.001, 5.64, 6.574], [9.933, 9.319, 19.001], [5.216, 6.1, 6.387], [1.629, 1.094, 7.91], [0.374, 1.984, 11.957], [0.963, 3.523, 8.074], [5.341, 7.01, 12.309], [9.652, 6.917, 9.352], [5.736, 1.162, 12.417], [3.126, 2.126, 11.866], [6.469, 9.297, 13.857], [3.612, 5.6, 10.052], [4.391, 5.695, 12.522], [1.823, 1.613, 12.641], [6.573, 4.87, 8.48], [2.074, 9.091, 7.565], [7.304, 1.588, 12.598], [5.699, 0.763, 10.84], [7.782, 9.541, 12.833], [6.892, 9.194, 15.362], [8.385, 0.401, 12.15], [6.244, 4.941, 6.872], [4.938, 7.596, 6.914], [1.471, 7.997, 8.56], [6.199, 8.6, 7.187], [1.042, 6.544, 6.036], [1.518, 5.007, 5.752], [0.704, 3.779, 6.471], [3.014, 6.584, 20.097], [9.389, 4.354, 18.786], [6.375, 6.62, 22.931], [9.875, 4.097, 22.741], [8.28, 6.408, 18.652], [8.125, 5.505, 23.223], [8.12, 9.384, 24.677], [1.432, 5.43, 21.131], [6.375, 4.096, 22.739], [7.358, 7.846, 17.577], [2.874, 6.62, 22.932], [8.112, 10.2, 21.09], [4.624, 5.506, 23.223], [1.123, 0.258, 23.209], [8.128, 6.945, 24.743], [4.67, 0.114, 21.056], [9.874, 1.377, 22.923], [7.693, 2.711, 16.534], [9.879, 6.696, 20.008], [7.911, 5.268, 16.833], [3.074, 4.551, 19.279], [4.622, 9.385, 24.681], [4.624, 6.944, 24.746], [0.711, 3.011, 20.519], [6.372, 9.348, 22.727], [4.623, 4.131, 24.692], [9.875, 6.623, 22.921], [4.622, 1.689, 24.738], [9.875, 9.351, 22.725], [6.375, 8.095, 24.313], [9.43, 3.53, 16.93], [1.032, 0.124, 21.103], [2.874, 9.346, 22.727], [6.336, 3.961, 17.425], [10.078, 4.719, 20.614], [7.657, 7.806, 20.257], [6.682, 2.916, 19.255], [1.123, 5.505, 23.222], [9.875, 8.093, 24.308], [1.125, 4.132, 24.694], [1.124, 1.689, 24.74], [8.092, 5.05, 21.12], [2.874, 8.094, 24.314], [2.873, 1.372, 22.921], [2.348, 9.798, 18.389], [5.044, 1.618, 19.319], [9.874, 2.839, 24.321], [6.374, 2.838, 24.319], [4.966, 5.236, 16.563], [2.702, 3.291, 20.724], [8.123, 4.131, 24.695], [6.403, 5.464, 18.923], [2.872, 4.096, 22.738], [4.388, 8.184, 20.122], [10.009, 6.834, 17.468], [4.622, 0.256, 23.207], [1.119, 6.944, 24.743], [6.374, 1.372, 22.925], [9.508, 8.598, 20.753], [6.188, 4.37, 20.637], [8.124, 1.689, 24.741], [2.75, 9.893, 20.345], [1.636, 8.108, 20.295], [0.713, 9.109, 16.371], [2.582, 6.829, 18.132], [1.123, 9.384, 24.68], [0.967, 8.17, 18.084], [8.124, 0.259, 23.208], [6.799, 6.405, 12.168], [4.605, 5.572, 21.141], [6.2, 9.21, 20.549], [2.874, 2.838, 24.317], [5.142, 7.461, 17.022], [2.995, 1.54, 19.672], [0.069, 1.927, 17.335], [7.905, 10.028, 17.264], [4.707, 2.644, 17.587], [4.504, 2.159, 12.725], [10.036, 4.45, 15.276], [4.766, 2.895, 20.896], [10.399, 3.454, 12.378], [0.913, 5.583, 12.061], [2.976, 4.351, 17.088], [8.584, 3.89, 13.678], [9.971, 1.28, 19.711], [6.133, 10.39, 18.896], [9.066, 6.823, 15.528], [1.746, 0.524, 16.518]]}, "structure_after_r2SCAN": {"cell_angstrom": [10.5, 10.5, 30.0], "elements": "O O Si O Si O O O O O Si Si O O O O O O O Si O O Si O O O O O Si O O O O Si O Si O Si O O Si O O O Si O O O Si O Si Si Si Si Si O O O O O O O O O Si Si Si Si O Si O Si Hf O O O Hf Hf O O O O O O Hf Hf O O O O O O O O O O O O O O O Hf Hf O O Hf Hf O O Hf Hf O O O Hf O O Hf Hf Hf O Hf O O O O O Hf O O Hf Hf O Hf O O O O Hf Hf O O Hf Hf Pb O O Pb O O O O O Pb Pb Pb Pb O Pb Pb", "tags": "0001001101111000001110110011010100000101011001001011111111001111100000001122122121212221211112212222221121111222212211221121211222112111121211121111111111111111", "positions_angstrom": [[3.497, 2.172, 6.352], [4.709, 10.22, 8.679], [0.591, 2.062, 8.714], [7.422, 2.55, 9.468], [2.102, 1.363, 6.362], [1.678, 7.81, 5.254], [0.653, 1.986, 10.338], [2.984, 3.745, 11.557], [9.574, 1.588, 8.37], [8.543, 0.409, 10.573], [6.894, 4.022, 9.823], [8.23, 6.124, 11.473], [5.561, 3.975, 10.787], [1.025, 2.388, 5.696], [9.637, 4.157, 6.445], [4.038, 8.484, 5.906], [7.383, 0.137, 8.321], [5.687, 0.768, 6.512], [4.83, 7.798, 10.975], [4.221, 4.747, 11.267], [9.271, 5.994, 12.694], [10.448, 8.305, 8.987], [4.632, 1.01, 9.656], [8.072, 4.706, 10.677], [1.365, 6.654, 7.634], [8.922, 6.267, 8.065], [0.145, 5.898, 10.093], [2.374, 7.938, 9.912], [2.509, 8.99, 6.012], [5.489, 0.018, 13.484], [2.26, 10.498, 5.487], [3.29, 1.313, 10.49], [4.19, 7.248, 8.283], [8.236, 1.189, 9.189], [9.948, 6.637, 5.719], [6.011, 10.142, 7.653], [7.526, 5.428, 6.025], [3.818, 7.223, 9.832], [5.747, 3.474, 6.427], [5.634, 8.031, 13.574], [4.978, 2.168, 6.966], [8.482, 7.322, 10.42], [9.875, 0.979, 12.64], [4.911, 2.234, 8.609], [9.001, 5.64, 6.574], [10.663, 9.716, 19.03], [5.216, 6.1, 6.387], [1.629, 1.094, 7.91], [0.414, 2.046, 11.955], [0.963, 3.523, 8.074], [5.392, 7.049, 12.33], [9.655, 6.916, 9.36], [5.761, 1.182, 12.422], [3.155, 2.165, 11.868], [6.547, 9.363, 13.924], [3.642, 5.642, 10.076], [4.404, 5.753, 12.552], [1.853, 1.647, 12.635], [6.573, 4.87, 8.48], [2.074, 9.091, 7.565], [7.313, 1.657, 12.598], [5.708, 0.764, 10.848], [7.855, 9.626, 12.899], [6.958, 9.359, 15.448], [8.408, 0.482, 12.172], [6.244, 4.941, 6.872], [4.938, 7.596, 6.914], [1.471, 7.997, 8.56], [6.199, 8.6, 7.187], [1.042, 6.544, 6.036], [1.518, 5.007, 5.752], [0.704, 3.779, 6.471], [3.727, 6.967, 20.162], [10.137, 4.741, 18.838], [7.109, 7.001, 22.997], [10.609, 4.478, 22.808], [9.048, 6.75, 18.721], [8.859, 5.886, 23.29], [8.855, 9.765, 24.743], [2.178, 5.806, 21.186], [7.109, 4.477, 22.806], [8.227, 8.136, 17.447], [3.609, 7.001, 22.999], [8.839, 10.563, 21.161], [5.358, 5.887, 23.289], [1.857, 0.638, 23.275], [8.862, 7.326, 24.81], [5.435, 0.508, 21.106], [10.608, 1.758, 22.989], [8.431, 2.99, 16.644], [10.619, 7.091, 20.073], [8.66, 5.563, 16.876], [3.835, 4.917, 19.333], [5.356, 9.766, 24.747], [5.359, 7.326, 24.813], [1.456, 3.394, 20.582], [7.106, 9.729, 22.794], [5.357, 4.512, 24.759], [10.609, 7.004, 22.988], [5.357, 2.07, 24.804], [10.609, 9.732, 22.792], [7.11, 8.476, 24.38], [10.167, 3.859, 16.97], [1.745, 0.487, 21.155], [3.609, 9.727, 22.793], [7.074, 4.292, 17.497], [10.823, 5.097, 20.676], [8.386, 8.218, 20.184], [7.417, 3.294, 19.342], [1.858, 5.886, 23.288], [10.609, 8.474, 24.375], [1.859, 4.512, 24.76], [1.858, 2.07, 24.806], [8.823, 5.453, 21.16], [3.609, 8.475, 24.38], [3.608, 1.753, 22.988], [3.062, 10.167, 18.466], [5.789, 1.985, 19.42], [10.609, 3.22, 24.388], [7.108, 3.219, 24.386], [5.722, 5.528, 16.587], [3.446, 3.678, 20.796], [8.857, 4.512, 24.762], [7.134, 5.852, 18.959], [3.607, 4.477, 22.804], [5.107, 8.567, 20.228], [10.771, 7.144, 17.498], [5.357, 0.637, 23.274], [1.854, 7.325, 24.81], [7.108, 1.754, 22.992], [10.263, 9.009, 20.786], [6.916, 4.766, 20.702], [8.858, 2.07, 24.808], [3.484, 10.274, 20.409], [2.35, 8.486, 20.365], [1.451, 9.46, 16.42], [3.298, 7.199, 18.207], [1.857, 9.765, 24.746], [1.682, 8.528, 18.124], [8.858, 0.64, 23.274], [6.794, 6.351, 12.12], [5.331, 5.947, 21.203], [6.943, 9.579, 20.627], [3.608, 3.219, 24.384], [5.887, 7.733, 17.19], [3.74, 1.914, 19.751], [0.808, 2.282, 17.445], [8.438, 10.369, 17.196], [5.441, 2.988, 17.674], [4.53, 2.177, 12.729], [10.6, 4.59, 15.19], [5.502, 3.28, 20.974], [10.48, 3.528, 12.364], [0.959, 5.652, 12.081], [3.728, 4.637, 17.138], [8.862, 4.013, 13.923], [10.692, 1.673, 19.748], [6.891, 10.74, 18.936], [9.696, 7.214, 15.615], [2.482, 0.879, 16.608]]}, "run_times": ["melt and quench of 2 cells with the learned potential PET-MAD, 64 runs (160 atoms): 1,930 to 5,071 s each on 4 vCPUs (AMD EPYC, Intel Xeon).", "r²SCAN relaxation, 128 runs (160 atoms): 90 to 915 s each on 16 vCPUs (AMD EPYC, Intel Xeon).", "HSE06 single point, 4 runs (160 atoms): 415 to 471 s each on 16 vCPUs (AMD EPYC)."]}